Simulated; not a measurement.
{"formula": "SnP3O9", "space_group": "P312", "property": "band gap under pressure", "method": {"name": "r²SCAN, from cells of slightly less and more volume with the shape and atoms relaxed, at 0 K", "program": "dft", "known_error": "In our tests of r²SCAN on nine mostly stiff crystals without moments, the gap's dE/d ln V was on average 1.0 eV from the measured one and its dE/dP 7 meV per GPa, though a soft crystal's error per GPa can be many times that."}, "notes": ["The slopes leave out spin–orbit coupling, which can change them.", "The remaining notes are on the crystal's structure and ground state.", "The gap in r²SCAN is typically 20 to 30% too narrow, by our tests."], "caution": "Some of these results are doubtful; see the notes after them.", "values": {"gap_slope_with_pressure_meV_per_GPa": null, "gap_slope_with_log_volume_eV": null, "least_direct_gap_slope_with_log_volume_eV": null, "hydrostatic_bulk_modulus_GPa": 31.5}, "structure": {"cell": {"a": 6.854, "c": 10.44}, "sites": [["Sn", "1a", 0, 0, 0], ["Sn", "1b", 0, 0, 0.5], ["P", "6l", 0.1238, 0.3957, 0.2786], ["O", "6l", 0.0542, 0.3056, 0.1485], ["O", "6l", 0.102, 0.4881, 0.6963], ["O", "6l", 0.2443, 0.0014, 0.39]], "relaxed_in": "r²SCAN", "starting_structure": "a calculated one from the Materials Project"}, "ground_state": {"method": "r²SCAN", "program": "dft", "energy_above_hull_meV_per_atom": 34, "band_gap_eV": 3.81, "band_gap_with_spin_orbit_eV": 3.8, "magnetic_order": "none"}, "notes_on_the_results": {"notes": ["With 2% less and more volume (steps of 0.02 in ln V), and the shape and atoms relaxed, the pressure changes by +0.65 and −0.62 GPa, which is a bulk modulus of 31.5 GPa. Each 1% of volume changes a by 0.38% and c by 0.25%.", "The r²SCAN gap changes by −98 meV when squeezed and by +85 meV when stretched. Those make no single slope. The squeezed side alone gives a dE/d ln V of 4.90 eV and the stretched side 4.23, and neither counts as a result.", "The least direct gap changes by −93 meV when squeezed and by +81 meV when stretched. Those make no single slope. The squeezed side alone gives a dE/d ln V of 4.67 eV and the stretched side 4.05, and neither counts as a result.", "Its elastic constants didn't settle whether the structure is mechanically stable, and these results are for it with its symmetry kept.", "The remaining notes are on the crystal's structure and ground state.", "Learned potentials relaxed some other structures of this formula and put them higher, and DFT didn't calculate them, so one may still be lower."]}, "run_times": {"this_property": ["r²SCAN relaxation in a fixed cell, 5 runs (26 atoms, 144 k-points): from 22 s (1 step) to 58 s (8 steps) on 16 vCPUs (AMD EPYC), summing to 2.9 min.", "r²SCAN single point with band energies, 3 runs (26 atoms, 24 k-points): from 8 s (bands at 19 k-points) to 12 s (bands at 18 k-points) on 16 vCPUs (AMD EPYC), summing to 31 s.", "Together these used 55 vCPU-minutes."]}}